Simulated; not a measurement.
{"formula": "LiAlGe", "space_group": "F-43m", "property": "point defect", "of": {"defect": "Mg on Li's site"}, "method": {"name": "r²SCAN supercell at one k-point, searched from several starting structures in PBEsol, corrected for its size, and set against HSE06's band edges", "program": "VASP 6.6.1, with our DFT code for the band edges and the permittivity, and pydefect 0.10.1 for the correction"}, "notes": ["Charges from +1 to −1 were calculated, in a supercell of 48 atoms whose images lie 10.3 Å apart. There, at one mean-value k-point, away from Γ, VASP relaxed ten defect structures with PBEsol, and then, with r²SCAN, the best at each charge that the defect held. A relaxation stops, often at its first step in the second functional, once it is predicted to gain under 4 meV more in the first or 8 meV in the second, and that gain is counted. One that runs out of steps may have up to 50 meV left. The size correction (after Kumagai and Oba) uses a static permittivity of 16.9.", "Only the nearest neighbours are listed, so longer bonds may be left out."], "caution": "Some of these results are doubtful; see the notes after them.", "structure": {"cell": {"a": 5.968}, "sites": [["Li", "4a", 0, 0, 0], ["Al", "4b", 0.5, 0.5, 0.5], ["Ge", "4c", 0.25, 0.25, 0.25]], "relaxed_in": "r²SCAN", "starting_structure": "a measured one from the Crystallography Open Database"}, "values": {"host_band_gap_eV": 0.42, "stable_charges": [1, 0], "transition_levels": [{"charges": "+1/0", "above_valence_band_eV": 0.4, "below_conduction_band_eV": 0.01, "kind": "shallow donor"}], "formation_energy_with_fermi_level_at_valence_band_top_eV": {"+1": 0.22, "0": 0.62}, "formation_energy_with_fermi_level_in_mid_gap_eV": 0.43, "growth_for_these_energies": {"favours_the_defect": "most", "chemical_potentials_from_elements_at_0_K_eV": {"Mg": -0.49, "Li": -0.99}, "in_equilibrium_with": ["elemental Al", "solid Mg₂Ge from the Materials Project", "solid MgAl₂Ge₂ from the Materials Project"]}}, "ground_state": {"method": "r²SCAN", "program": "our DFT code", "energy_above_hull_meV_per_atom": 0, "magnetic_order": "none"}, "notes_on_the_results": {"notes": ["Aligned by the mean electrostatic potential, HSE06's valence-band top lies 0.14 eV below r²SCAN's, and its conduction-band bottom level with r²SCAN's, whose gap is 0.28 eV with the supercell's settings. Unless it is said below, a deep level stays put while those edges move, so its depth changes by that edge's shift.", "The level (+1/0) is shallow: no deeper state of its electron was found by a search that began in PBEsol, and a hydrogen-like model with a calculated band mass of 0.26 free-electron masses binds it by roughly 0.013 eV.", "At a charge of +1, it has 4 Ge at 2.62 Å and 6 Al at 3.02 Å, where Li had 4 Ge at 2.58 Å and 6 Al at 2.98 Å.", "At a charge of −1 the extra electrons spread widely from each of the search's usual starting structures that settled in PBEsol, whose conduction band lies too low. So four distorted starting structures were relaxed again at a k-point where that band lies 0.70 eV higher. None gave a settled structure with those electrons localised in the gap. A DX centre isn't ruled out.", "The remaining notes are on the crystal's structure and ground state.", "Learned potentials relaxed some other structures of this formula and put them higher, and DFT didn't calculate them, so one may still be lower.", "In r²SCAN, a gap as narrow as this crystal's is often half the real one, or less."], "on_the_method": {"known_error": "Twenty donors' levels were 0.15 eV from measured ones on average, but the seven deeper than 0.1 eV were 0.4 off and the worst 1.4; formation energies were 0.5 eV off for Schottky and Frenkel pairs, nearly all in halides, and a like calculation of neutral oxygen vacancies was 0.8 eV off."}}, "run_times": {"this_property": ["Our DFT code, r²SCAN single point (3 atoms, 6×6×6 k-mesh): 4 s on 4 vCPUs (AMD EPYC).", "Our DFT code, HSE06 single point with band energies (3 atoms, 7×7×7 k-mesh, bands at 2 k-points): 19 s on 16 vCPUs (AMD EPYC).", "Our DFT code, r²SCAN single point with band energies (3 atoms, 7×7×7 k-mesh, bands at 4 k-points): 5 s on 4 vCPUs (AMD EPYC).", "Our DFT code, r²SCAN DFPT Γ-point phonons, permittivity and Born charges with their ground state (3 atoms, 7×7×7 k-mesh, 10×10×10 k-mesh for the density and further k-points of its own for the field's response): 20 s on 4 vCPUs (AMD EPYC).", "pydefect, finite-size charge corrections, 9 runs: 2 to 3 s each on 4 vCPUs (AMD EPYC), summing to 19 s.", "Its runs, timed or not, include those on the perfect crystal, and any on an element, but not those behind its hull of competing phases."]}}